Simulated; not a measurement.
{"formula": "Mn2AuN", "space_group": "P2_1/m", "property": "magnetic ground state among collinear orders", "method": {"name": "r²SCAN", "program": "dft", "known_error": "On metals of V to Ni other than oxides and halides in our tests, it told rightly whether a magnet has a net moment or is an antiferromagnet in 82 of 96, made strong magnets' net moments 14% too large on average, and gave moments to 13 of 22 that have no magnetic order. Its competing phases and elements may have used any of our builds. Put on one zero, their energies agreed within 0.13 meV per atom in nine of ten, but about one magnetic run in fifty ended in another state."}, "notes": ["The moments are spins alone, and a site's is that within a sphere whose radius is about 0.4 of its atom's shortest bond.", "A label such as Mn2 counts that element's sites, in the structure's order.", "The values with spin–orbit coupling rest on a further run, with no atom moved and the spins started along c. All the others leave it out.", "Plain r²SCAN's moments in the antiferromagnetic metals that we tested were about right where the measured ones are large, but 1 to 2 μB too high where those are about 2 μB or less. Plain r²SCAN also gives moments, small or large, to many metals that have no magnetic order.", "r²SCAN's large moments on Mn made several metals' volumes over 5% too large in our tests."], "caution": "Some of these results are doubtful; see the notes after them.", "values": {"magnetic_order": "antiferromagnetic", "kind_of_order_is_decided_in_this_method": true, "net_moment_μB_per_formula_unit": 0.0, "site_moments_μB": {"Mn2": [3.38, -3.38], "Mn1": [3.54, -3.54]}, "with_spin_orbit": {"sizes_of_spin_moments_μB": {"Mn": {"from": 3.38, "to": 3.53}}}, "without_it_on_the_same_k_points": {"sizes_of_spin_moments_μB": {"Mn": {"from": 3.38, "to": 3.54}}}, "list_of_orders": [{"order": "spins opposed in half of the Mn2–Mn2 pairs at 2.83 Å, all of the Mn1–Mn2 pairs at 2.93 Å, half at 2.96 Å, all of the Mn2–Mn2 pairs at 4.00 Å, none of the Mn1–Mn2 pairs at 4.18 Å and all at 5.72 Å", "energy_meV_per_magnetic_atom": -254}, {"order": "the ground state's order (spins opposed in half of the Mn2–Mn2 pairs at 2.83 Å, all of the Mn1–Mn2 pairs at 2.93 Å, half at 2.96 Å, none of the Mn2–Mn2 pairs at 4.00 Å, none of the Mn1–Mn2 pairs at 4.18 Å and all at 5.72 Å)", "energy_meV_per_magnetic_atom": -232}, {"order": "spins opposed in all of the Mn2–Mn2 pairs at 2.83 Å, none of the Mn1–Mn2 pairs at 2.93 Å, all at 2.96 Å, none of the Mn2–Mn2 pairs at 4.00 Å, none of the Mn1–Mn2 pairs at 4.18 Å and none at 5.72 Å", "energy_meV_per_magnetic_atom": -195}, {"order": "spins opposed in half of the Mn2–Mn2 pairs at 2.83 Å, none of the Mn1–Mn2 pairs at 2.93 Å, half at 2.96 Å, all of the Mn2–Mn2 pairs at 4.00 Å, all of the Mn1–Mn2 pairs at 4.18 Å and none at 5.72 Å", "energy_meV_per_magnetic_atom": -156}, {"order": "parallel spins", "energy_meV_per_magnetic_atom": 0}]}, "structure": {"cell": {"a": 2.983, "b": 4.099, "c": 8.53, "beta": 93.53}, "sites": [["Mn", "2e", 0.2294, 0.25, 0.2403], ["Mn", "2e", 0.2434, 0.25, 0.5794], ["Au", "2e", 0.2437, 0.25, 0.9063], ["N", "2e", 0.7362, 0.25, 0.408]], "relaxed_in": "r²SCAN", "starting_structure": "a calculated one from the Alexandria database"}, "ground_state": {"method": "r²SCAN", "program": "dft", "energy_above_hull_meV_per_atom": 28}, "notes_on_the_results": {"notes": ["By their coarse meshes of k-points, the list's energies can be several meV off.", "The crystal's relaxation began in space group Pmmn with 8 atoms in the primitive cell, and didn't keep that symmetry.", "Spins are opposed in all of the Mn2–Mn2 pairs at 2.81 Å and in all of the Mn1–Mn2 pairs at 2.89 Å. The pairs that N bridges at over 140° are Mn–N–Mn at 4.05 to 4.25 Å (173 to 179°), all parallel.", "This is the lowest state found from 38 collinear starts. The list's distances and energies, per Mn, are from rougher runs with fewer k-points, on one structure from earlier in the search, far from the final one. With the two compared states relaxed and with the full k-points, this state lies 225 meV per Mn below parallel spins. The order that is lowest in the list ends 6.6 meV per Mn above this one. The list leaves out further states, from −185 up."]}}